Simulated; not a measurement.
{"formula": "LiCu3TiS4", "space_group": "P-43m", "property": "relaxed structure and ground state", "method": {"name": "r²SCAN", "program": "ABINIT 10.8.3", "in_general": "The crystal is relaxed with density functional theory in ABINIT, a plane-wave PAW code, using r²SCAN, a meta-GGA functional, with spin. DFT starts from a learned potential's guess (PET-MAD or PET-OMat) where that lies near the starting structure, and from the starting structure too where the guess goes far. A few collinear magnetic orders are tried wherever a moment survives, and the relaxation keeps the starting symmetry unless such an order lowers it. All this is at 0 K, for perfectly ordered crystals, without zero-point energy, spin–orbit coupling, a Hubbard U or long-range dispersion forces. ABINIT's PAW files are the JTH set, which was made with PBE."}, "structure": {"cell": {"a": 5.482}, "sites": [["Li", "1a", 0, 0, 0], ["Cu", "3c", 0, 0.5, 0.5], ["Ti", "1b", 0.5, 0.5, 0.5], ["S", "4e", 0.2603, 0.2603, 0.2603]], "relaxed_in": "r²SCAN", "starting_structure": "a calculated one, made by putting other elements into a structure from the Materials Project or the Crystallography Open Database and relaxing it with the learned potential PET-OMat", "before_relaxation": {"space_group": "P-43m", "cell": {"a": 5.496}, "sites": [["Li", "1a", 0, 0, 0], ["Cu", "3c", 0, 0.5, 0.5], ["Ti", "1b", 0.5, 0.5, 0.5], ["S", "4e", 0.2599, 0.2599, 0.2599]]}}, "values": {"volume_Å3_per_atom": 18.31, "density_g_per_cm3": 3.77, "formation_energy_eV_per_atom": -0.971, "band_gap_eV": 1.72, "least_direct_gap_eV": 2.12, "magnetic_order": "none"}, "notes_on_the_results": {"notes": ["Relaxed LiCu₃TiS₄: space group P-43m, 9 atoms in the primitive cell, 18.31 Å³ per atom, 3.77 g/cm³", "Neighbours: Li has 4 S at 2.47 Å [LiS₄ tetrahedron]. Cu has 4 S at 2.34 Å and 2 Ti at 2.74 Å [CuS₄ tetrahedron, angles 105 to 112°]. Ti has 4 S at 2.28 Å and 6 Cu at 2.74 Å [TiS₄ tetrahedron]. S has 1 Ti at 2.28 Å, 3 Cu at 2.34 Å and 1 Li at 2.47 Å. The shortest Li–Cu distance is 3.88 Å and Cu–Cu 3.88 Å.", "Formation energy: −0.971 eV per atom, from bcc Li (space group Im-3m), fcc Cu (space group Fm-3m), ω-Ti (space group P6/mmm, lower in r²SCAN than its usual form) and orthorhombic S₈ (space group Fddd).", "Magnetism: no moments survive from a start with parallel spins.", "Band gap (r²SCAN): 1.72 eV, indirect, from R to X. The least direct gap is 2.12 eV, at a point near k = (0.5, 0.5, 0.29). Here k is in the reciprocal axes of the conventional cell."]}, "run_times": {"this_calculation": ["The learned potential PET-MAD, first guess at the structure, which DFT may not use (9 atoms): 12 s on 4 vCPUs (AMD EPYC).", "ABINIT, r²SCAN single point, 2 runs (9 atoms): 95 s (128 k-points) and 3.1 min (32 k-points, spin-polarised, light settings) on 16 vCPUs (Intel Xeon).", "The learned potential PET-OMat, finite-difference Hessian to precondition DFT's relaxation (9 atoms): 12 s on 4 vCPUs (AMD EPYC).", "ABINIT, r²SCAN relaxation (9 atoms, 32 k-points, 3 steps): 3.4 min on 16 vCPUs (Intel Xeon).", "ABINIT, r²SCAN single point with band energies (9 atoms, 54 k-points, bands at 111 k-points): 3.2 min on 16 vCPUs (Intel Xeon).", "Together these used 3.0 vCPU-hours."]}}